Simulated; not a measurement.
{"formula": "Ru3Rh", "space_group": "P-6m2", "property": "orbital make-up of the electronic states", "method": {"name": "r²SCAN, with Löwdin's projections of the states", "program": "our DFT code", "known_error": "In our tests on 61 crystals, our DFT code and VASP agreed within 0.05 eV on a centre and 1 point on a share nine times in ten, but another choice of orbitals often changes a share by 10 to 60% of itself, and typically moves a centre by 0.1 eV, or by 0.3 for an early metal's d and 0.7 for a metal's p."}, "notes": ["Our DFT code projects the states on free atoms' orbitals, made orthogonal by Löwdin's method, and our own script averages over energy, so counts and shares are approximate.", "A shell's centre is the mean energy of the middle 80% of its filled states, over all its element's atoms, and its marks are the means around their 10% and 90% points. Its count includes its share of the bonds, so a formally empty shell has one too.", "Energies are from the Fermi level, and states are counted down to −12 eV. A shell may have gaps between its marks, so its centre is a mean and needn't be a level. Weight in a distant band can pull a mark far out, and the centre too.", "Densities of states are of both spins, and are converged to about 5%, except beside narrow peaks and in dips. Those at the Fermi level are averaged over about 0.1 eV, so beside a steep edge they take in its tail.", "The rest of the states lies in shells that aren't named, such as most elements' outer s, or in no orbital, as between the atoms. Most metals' empty p shells aren't projected on, so their neighbours' counts and shares take in part of that weight."], "structure": {"cell": {"a": 2.704, "c": 8.563}, "sites": [["Ru", "1a", 0, 0, 0], ["Ru", "2h", "1/3", "2/3", 0.2446], ["Rh", "1b", 0, 0, 0.5]], "relaxed_in": "r²SCAN", "starting_structure": "a calculated one from the Alexandria database"}, "values": {"filled_shells": {"Ru 4d": {"electrons_per_atom": 7.1, "centre_eV": -3.33, "lower_mark_eV": -5.8, "upper_mark_eV": -0.9}, "Rh 4d": {"electrons_per_atom": 8.1, "centre_eV": -3.3, "lower_mark_eV": -5.6, "upper_mark_eV": -0.9}}, "states_at_the_fermi_level_per_eV_per_atom": 0.79, "mean_states_per_eV_per_atom_in_ranges_from_the_fermi_level": {"−1.5 to 0 eV": 0.94, "−0.3 to 0 eV": 0.82, "0 to 0.3 eV": 0.81, "0 to 1.5 eV": 1.25}, "shares_at_the_fermi_level_percent": {"Ru 4d": 65, "Rh 4d": 29, "the rest": 6}, "states_at_the_fermi_level_per_eV_per_atom_of_its_element": {"Ru 4d": 0.69, "Rh 4d": 0.91}}, "ground_state": {"method": "r²SCAN", "program": "our DFT code", "energy_above_hull_meV_per_atom": 2, "magnetic_order": "none"}, "notes_on_the_results": {"notes": ["Within 1.5 eV of the Fermi level the density of states, per eV and atom and averaged over about 0.1 eV, is highest (1.87) at +1.30 eV. Within 1.5 eV of the Fermi level it is lowest (0.78) at +0.05 eV."]}, "run_times": {"this_property": ["Our DFT code, r²SCAN single point with density of states (4 atoms, 900 k-points, 6,272-point k-mesh for the density of states): 36 s on 4 vCPUs (Intel Xeon)."]}}